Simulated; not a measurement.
{"formula": "BaHfGeO5", "space_group": "C2/c", "property": "electric field gradients and quadrupole couplings", "method": {"name": "r²SCAN", "program": "dft", "known_error": "In our tests on 74 crystals, 83 quadrupole couplings of various elements lay typically 10% from the measured ones, and within 25% four times in five, though small ones can be far off."}, "notes": ["The gradients are for atoms at rest. Vzz is the tensor's principal value of largest size. A coupling is the size of eQVzz/h, for the isotope's tabulated quadrupole moment Q (Stone, IAEA, INDC(NDS)-0833, 2021). A site's number counts its element's sites in the structure's order.", "Spin–orbit coupling is left out, which can move the gradients at and beside Hf. In our tests it moved some heavy elements' by next to nothing, and Bi's in Bi₂Se₃ by over half.", "The remaining notes are on the crystal's structure and ground state.", "The gap in r²SCAN is typically 20 to 30% too narrow, by our tests."], "caution": "Some of these results are doubtful; see the notes after them.", "values": {"sites": {"Ba": {"Vzz_1e21_V_per_m2": 18.0, "asymmetry": 0.63, "isotope": "137Ba", "quadrupole_coupling_size_MHz": 103, "highest_NQR_line_MHz": 54.7}, "Hf": {"Vzz_1e21_V_per_m2": -43.2, "asymmetry": 0.49, "isotope": "177Hf", "quadrupole_coupling_size_MHz": 3519, "highest_NQR_line_MHz": 736}, "Ge": {"Vzz_1e21_V_per_m2": -1.55, "asymmetry": 0.54, "isotope": "73Ge", "quadrupole_coupling_size_MHz": 7.34, "highest_NQR_line_MHz": 1.19}, "O1": {"Vzz_1e21_V_per_m2": -1.08, "asymmetry": 0.83, "Vzz_axis": "at 24° to its shortest bond (to Hf)", "isotope": "17O", "quadrupole_coupling_size_MHz": 0.671, "highest_NQR_line_MHz": 0.182}, "O2": {"Vzz_1e21_V_per_m2": 9.42, "asymmetry": 0.07, "Vzz_axis": "towards a neighbouring Ge", "isotope": "17O", "quadrupole_coupling_size_MHz": 5.83, "highest_NQR_line_MHz": 1.75}, "O3": {"Vzz_1e21_V_per_m2": 9.74, "asymmetry": 0.04, "Vzz_axis": "towards a neighbouring Ge", "isotope": "17O", "quadrupole_coupling_size_MHz": 6.03, "highest_NQR_line_MHz": 1.81}}}, "structure": {"cell": {"a": 7.142, "b": 9.547, "c": 7.619, "beta": 113.71}, "sites": [["Ba", "4e", 0, 0.3315, 0.25], ["Hf", "4a", 0, 0, 0], ["Ge", "4e", 0, 0.6875, 0.25], ["O", "4e", 0, 0.0649, 0.25], ["O", "8f", 0.0906, 0.206, 0.6108], ["O", "8f", 0.192, 0.425, 0.9054]], "relaxed_in": "r²SCAN", "starting_structure": "a calculated one from the Alexandria database"}, "ground_state": {"method": "r²SCAN", "program": "dft", "energy_above_hull_meV_per_atom": 9, "magnetic_order": "none"}, "notes_on_the_results": {"notes": ["By Löwdin's projections, O1's p orbital along the axis of Vzz holds 1.67 electrons, and the two across it 1.66 each on average; O2's p orbital along the axis of Vzz holds 1.53 electrons, and the two across it 1.75 each on average; O3's p orbital along the axis of Vzz holds 1.53 electrons, and the two across it 1.76 each on average. These counts move charge from anions to cations, so they compare only between sites with like neighbours, and to about 0.03 electron. In our tests such counts followed large changes of a gradient, but not always those of about 10%.", "Where the asymmetry is near 1, Vzz's sign and axis say little."]}, "run_times": {"this_property": ["r²SCAN single point with electric field gradients (16 atoms, 180 k-points): 9 s on 16 vCPUs (AMD EPYC).", "r²SCAN single point (16 atoms, 180 k-points): 14 s on 16 vCPUs (AMD EPYC).", "Together these used 6.1 vCPU-minutes."]}}